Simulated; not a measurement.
{"defect": "a dangling bond on Si, backed by two Si and one Ge", "passivant": "NH₂", "place": "0.8 Å into the Si₀.₅Ge₀.₅ from interface 2, strained Si₀.₅Ge₀.₅(001) under SiO₂", "stack": "SiO₂ on strained Si₀.₅Ge₀.₅(001)", "series": ["one dangling bond's passivants (at H110, a dangling bond on Si, backed by two Si and one Ge) in a stack of SiO₂ on strained Si₀.₅Ge₀.₅(001), by the passivant", "NH₂ on the dangling bonds in a stack of SiO₂ on strained Si₀.₅Ge₀.₅(001)", "NH₂, at the dangling bond that H110 leaves in a stack of SiO₂ on Si(001) (model 3), and in stacks of the same bonding, by the channel's share of Ge"], "model": "The clean cell has 208 atoms and is 10.9 × 10.9 Å in the plane. It repeats 18 Å of Si₀.₅Ge₀.₅ and 12 Å of amorphous SiO₂, with no vacuum. In the plane the Si₀.₅Ge₀.₅ has r²SCAN's lattice constant of Si (a = 5.444 Å). The alloy is ordered, but its atoms that bond to the film's anions are all Si, and so are those that bear H. Its band edges are those of a 16-atom cell, which in r²SCAN lay within 0.06 eV (about 10% of the gap) of the mean of six random 64-atom ones. The film is one small, fully bonded network of about 2.2 g/cm³, which stands in for the glass. The channel's atoms with one, two and three bonds to O number 2, 5 and 2 at interface 1, and 2, 5 and 0 at interface 2. The cell has the bonds of a model of SiO₂ on Si(001). That is one of 48 networks that were annealed by switching bonds under a model of springs, with six H atoms on chosen sorts of site. The learned potential PET-MAD relaxed the lowest, and r²SCAN chose among eight for a low energy, a clean gap, a small field in the channel and a usual density. The cell was aged until 47 anneals and pushes with PET-MAD proposed nothing that r²SCAN put 0.01 eV lower. r²SCAN then relaxed its atoms and its period. A real interface has many local structures, and this is only one. The disorder of so small a cell leaves a built-in field of about 0.5 V/nm in the film, in HSE06, which shifts its levels with depth.", "method": "Plane-wave PAW DFT in our DFT code, with waves that fade out about a cutoff of 510 eV and end at 561, the one k-point (¼, ¼, ¼) and 0.01 eV of Gaussian smearing. The meta-GGA r²SCAN and the screened hybrid HSE06 each relaxed all the atoms, at a fixed lattice. The learned potential PET-MAD, which knows no charge, relaxed 11 starts of the bare defect and 60 with the passivant, and proposed their forms. Rough neutral single points, and then the relaxed states' orbitals, suggested which charges could be stable with the Fermi level between about -1.6 and 2.5 eV on HSE06's scale below. No charge past ±4 was tried, nor past ±2 in a cell that differs from the clean one only by an O atom or an added H. r²SCAN relaxed the likeliest forms, and any that were built by rule, with the charge +1, 0 or −1 when bare and 0 with the passivant. In each charge that the passivated one held, it also relaxed any new form among the lowest two that another learned potential found from those forms and 32 or more distortions. For the passivated defect that search had two rounds, whose starts and forms are counted together, repeats included. The second had more and other distortions, and handed up to twice as many forms to r²SCAN. HSE06 relaxed the lowest of them, and further starts. Each charge's lowest state was then solved again with a free spin and a search for lower electronic states. A charge counts only if it stays at the defect, and its periodic images are removed by this study's own solution of Komsa and Pasquarello's model for layered dielectrics. The single points are only of the charges that HSE06 holds. So small a cell can't show a shallow level. A layer's band edges are calculated apart, in the same functional on a k-mesh, and lined up by the potential at its inner atoms. They are the bulk material's, and lack a thin layer's confinement, though a monolayer's are those of the lone sheet. A crystal's have r²SCAN's shift from spin–orbit coupling, which nothing else has, and a glass's lie in the tails of its bands. No energy has vibrations or temperature.", "known_errors": "Against 10 measured activation energies of H₂'s reaction with dangling bonds and of the H's loss, with zero-point terms, HSE06 was 0.35 eV off on average (16% of their size). That missed our marks, but beat predicting no change between like cases. The others' mean misses were: HISS 0.36 eV (17%), r²SCAN 0.39 eV (18%). At the Si and Ge of a channel, its barriers counted from H₂ in the gas were on average 0.33 eV too low (21%), and its energies to free an H atom 0.48 eV too high (18%). Some of the measured barriers count from H₂ dissolved in the oxide, which could move that first error by 0.1 eV (6%) either way. Those are all in Si, SiGe, SiC or SiO₂, and no other material's, passivant's or step's energy was checked. r²SCAN's anharmonic X–H stretches were on average 2.6% from 12 measured ones, some of them on free surfaces. That failed our check, as it did no better between like cases than predicting no change. Against 10 measured levels of dangling bonds at Si and SiC under SiO₂, HSE06 was 0.58 eV off on average (28% of the gap). That failed our check, as it did no better between like cases than predicting no change. On Si its +1/0 levels were on average 0.31 eV too low (28%), and its 0/−1 levels 0.13 eV too high (12%). On SiC those of a C adatom over a second-layer C, which may not be the measured centre, were 2.01 eV too high (62%). Against 46 measured levels of main-group defects in bulk crystals, placed in the middle of such stacks' channels, HSE06 gave a value for 43, and was 0.13 eV off on average (7% of the gap). That missed our marks, but beat predicting no change between like cases. Against 24 measured levels of transition metals placed likewise, HSE06 was 0.18 eV off on average (13% of the gap). That passed our check. Against 9 measured levels in insulators, which are less surely assigned, HSE06 gave a value for 7, and was 0.54 eV off on average (8% of the insulator's calculated gap), mostly too low. That missed our marks, but beat predicting no change between like cases. Against 36 measured valence offsets at insulators, HSE06 was 0.73 eV off on average (36% of their size), mostly too low. That missed our marks, but beat predicting no change between like cases. HSE06's isotropic hyperfine couplings were a median of 22% from 9 measured ones. That missed our marks, but beat predicting no change between like cases. This stack's HSE06 barrier for electrons from Si₀.₅Ge₀.₅ into amorphous SiO₂, as a mean over its interfaces, is 0.70 eV (23%) under one laboratory's measurement. A 4×4 k-mesh moved r²SCAN's formation energies of seven defects by up to 0.03 eV (about 1%) in a stack on Si that is 12 Å wide, and a Si vacancy's by 0.18 eV (about 5%) in one of 11 Å. The search for forms had one round unless the method says two, and it can miss a lower one, above all in a glass. After one round, a harder search put some charge over 0.1 eV lower in r²SCAN in 18 of 70 random defects, by 0.55 eV on average (19% of those formation energies) and up to 1.3. After two, a third round did so in 8 of 50 others, by 0.47 eV on average (23% of those formation energies) and up to 1.0. A state with fewer than two unpaired electrons had our DFT code's light search for lower electronic states, and its standard one lowered none of 180 such states. In 139 defects, VASP's r²SCAN levels on the same structures differed by 0.02 eV on average (0.8% of the first layer's HSE06 gap). In 73 cases drawn at random, a wider search from another seed found a passivated form over 0.1 eV lower in r²SCAN for 21, by up to 3.44 eV (74% of its binding energy). In 69 cases, VASP's r²SCAN binding energy on the same structures differed by 0.03 eV on average (0.5%).", "notes": ["The stack was built round an H atom at this site, so a larger passivant may have less room than one that was there as the insulator grew.", "In each charge the search preferred forms in which the passivant stays as a cap on that atom. One with other bonds can be lower.", "Bare: At a level outside the gap of Si₀.₅Ge₀.₅, one of the two charges would in time give its carrier to those bands. It stays at the defect here, since this thin cell's gap is wider or its own atoms hold it.", "With the passivant: No other charge was run, as no form had an orbital at the defect that could take one in that range. This cell can't show a shallow level.", "With the passivant: The defect may have further levels in its own layer's wider gap, since a charge whose orbital lies in the bands of Si₀.₅Ge₀.₅ can't be kept on it here.", "With the passivant: In charge 0 it lies 0.7 Å into the amorphous SiO₂ from interface 2, strained Si₀.₅Ge₀.₅(001) under SiO₂."], "conventions": "Edges, levels and orbitals count from each functional's own valence edge of Si₀.₅Ge₀.₅, where that layer comes nearest to the bare defect. A built-in field makes that edge vary with depth, which moves any energy that changes the charge. A binding energy is what it takes to remove the passivant, and a reaction energy is negative where passivation gives energy off. An energy at an edge or at mid-gap has the Fermi level there in Si₀.₅Ge₀.₅, and each defect in its lowest held charge. Atoms keep their numbers in the clean stack, added ones follow those, and z runs across the layers. Each near atom is at its periodic image nearest the defect, so a bond may cross the cell's edge. An IAO charge is an atom's charge in our DFT code's intrinsic atomic orbitals.", "band_edges_eV": {"HSE06": {"Si₀.₅Ge₀.₅": {"valence": 0.0, "conduction": 0.74}, "amorphous SiO₂": {"valence": -4.68, "conduction": 2.8}}, "HISS": {"Si₀.₅Ge₀.₅": {"valence": 0.0, "conduction": 0.98}, "amorphous SiO₂": {"valence": -5.21, "conduction": 3.33}}, "TASK": {"Si₀.₅Ge₀.₅": {"valence": 0.0, "conduction": 0.72}, "amorphous SiO₂": {"valence": -4.43, "conduction": 4.07}}, "r²SCAN": {"Si₀.₅Ge₀.₅": {"valence": 0.0, "conduction": 0.42}, "amorphous SiO₂": {"valence": -4.05, "conduction": 2.32}}, "G₀W₀ from HSE06, in the bulk crystal, on HSE06's scale, with no like correction to the defect's levels": {"known_error": "G₀W₀'s edges aren't shown to be better than the hybrids'. It has no vertex terms or vibrations, its gap of Si is 1.41 eV, or 26% over the 1.12 measured at room temperature, and a start from r²SCAN made seven crystals' gaps 6 to 15% narrower.", "Si₀.₅Ge₀.₅": {"valence": -0.55, "conduction": 0.43}}}, "binding_energy_eV": {"against a free NH₂ radical": {"with both in charge 0": {"HSE06": 3.43, "HISS": 3.52, "r²SCAN": 3.49}, "at the valence edge": {"HSE06": 3.43, "HISS": 3.52, "r²SCAN": 3.49}, "at mid-gap": {"HSE06": 3.43, "HISS": 3.52, "r²SCAN": 3.48}, "at the conduction edge": {"HSE06": 3.11, "HISS": 3.26, "r²SCAN": 3.27}}}, "reaction_energy_at_mid-gap_eV": {"exchanging atoms with N₂ molecules and H₂ molecules": {"HSE06": -1.95, "HISS": -2.17, "r²SCAN": -2.0}, "from NH₃, giving off 1/2 H₂": {"HSE06": -0.84, "HISS": -0.94, "r²SCAN": -1.01}}, "effect on the gap of Si₀.₅Ge₀.₅": {"bare, it has a deep level in the gap; with the passivant, it is neutral across the gap": ["HSE06", "HISS", "r²SCAN"]}, "lowest_held_charges_as_the_Fermi_level_rises_through_that_gap": {"bare": {"HSE06": ["0", "−1"], "HISS": ["0", "−1"], "TASK": ["0", "−1"], "r²SCAN": ["0", "−1"]}, "passivated": {"HSE06": ["0"], "HISS": ["0"], "r²SCAN": ["0"]}}, "charge_transition_levels_eV": {"bare": {"+1/0": {"HSE06": -0.44, "HISS": -0.41, "TASK": -0.66}, "0/−1": {"HSE06": 0.41, "HISS": 0.72, "TASK": 0.32, "r²SCAN": 0.2}}, "passivated": "No deep level was found."}, "agreement_of_the_functionals": {"spread_of_the_binding_energy_at_mid-gap": "0.09 eV, or 3% of HSE06's binding energy", "all_give_the_reaction_with_the_elements_one_sign": true, "all_give_one_effect_on_the_gap": true}, "bare_at_mid-gap_in_HSE06": [{"charge": "0", "net_spin_moment_mu_B": 1, "atoms": [{"atom": "Si7", "bonds_angstrom": {"Si16": 2.35, "Ge15": 2.381, "Si8": 2.4}, "bond_angles_degrees": [106.2, 108.3, 111.8], "iao_charge": 0.01, "iao_charge_in_the_clean_stack": 0.12}], "largest_move_of_a_host_atom_angstrom": {"within 5 Å": 0.1, "beyond": 0.06}, "hirshfeld_spins": {"Si7": 0.57}, "hyperfine_couplings_MHz": [{"atom": "Si7", "isotope": "Si-29", "isotropic": -310.5, "principal_values": [-448.6, -242.9, -239.9]}, {"atom": "Si23", "isotope": "Si-29", "isotropic": -38.9, "principal_values": [-44.3, -36.7, -35.7]}, {"atom": "Si8", "isotope": "Si-29", "isotropic": -22.0, "principal_values": [-33.9, -17.1, -15.1]}, {"atom": "Ge24", "isotope": "Ge-73", "isotropic": -19.0, "principal_values": [-21.0, -18.4, -17.7]}], "localised_orbitals": [{"eV": 0.74, "spin": "down", "filling": 0.0, "share_on_the_near_atoms": 0.71, "largest_shares": {"Si7": 0.38, "Si8": 0.07}}], "included_correction_for_periodic_images_eV": 0.0}], "passivated_in_HSE06": [{"charge": "0", "net_spin_moment_mu_B": 0, "atoms": [{"atom": "N209", "bonds_angstrom": {"H211": 1.009, "H210": 1.012, "Si7": 1.733}, "bond_angles_degrees": [107.6, 113.6, 114.2], "iao_charge": -0.89}, {"atom": "H210", "bonds_angstrom": {"N209": 1.012}, "iao_charge": 0.31}, {"atom": "H211", "bonds_angstrom": {"N209": 1.009}, "iao_charge": 0.3}, {"atom": "Si7", "bonds_angstrom": {"N209": 1.733, "Ge15": 2.383, "Si16": 2.388, "Si8": 2.403}, "bond_angles_degrees": [101.8, 106.8, 107.4, 107.4, 109.2, 123.3], "iao_charge": 0.47, "iao_charge_in_the_clean_stack": 0.12}], "new_bonds_angstrom": {"Si7–N209": 1.73, "N209–H210": 1.01, "N209–H211": 1.01}, "largest_move_of_a_host_atom_angstrom": {"within 5 Å": 0.22, "beyond": 0.09}, "included_correction_for_periodic_images_eV": 0.0, "near_atoms_angstrom": {"N209": [-0.13, -0.21, -0.2], "H211": [-0.84, 0.46, -0.44], "H210": [0.65, -0.08, -0.83], "Si7": [0.31, -0.18, 1.48], "Si8": [2.0, 1.54, 1.51], "O185": [2.2, 2.0, -0.08], "O186": [-0.15, -2.58, -1.58], "Si128": [-1.68, -2.28, -1.21], "O167": [-2.32, -0.92, -1.83], "O175": [-1.96, -2.37, 0.39], "Ge15": [-1.57, 0.65, 2.69], "O170": [-0.86, 2.43, -1.91], "O146": [2.41, -1.74, -1.57], "Si16": [1.11, -2.09, 2.66], "O161": [-2.62, 2.46, 0.02], "O159": [0.21, 0.62, -3.64], "Si116": [1.26, -2.61, -2.35], "Si120": [-1.58, 3.39, -0.82], "Si4": [-3.25, 1.73, 1.34], "Si140": [-0.87, 1.81, -3.42], "Si130": [-3.19, -0.1, -2.93], "O194": [1.04, -1.92, -3.79], "Ge24": [2.51, -0.8, 4.11]}}], "hydrogen's_vibrations_in_r²SCAN": {"charge": "0", "stretches_with_only_that_bond's_atoms_moving_per_cm": [{"bond": "N209–H211", "length_angstrom": 1.01, "with_H": {"harmonic": 3576, "anharmonic_fundamental": 3433}, "with_D": {"harmonic": 2613, "anharmonic_fundamental": 2536}}]}, "run_times": ["r²SCAN relaxation in our DFT code, 9 runs (207 to 208 atoms): 57 to 221 s each on 16 vCPUs (AMD EPYC).", "search of the defect's forms with the learned potential PET-MAD, 3 runs (207 to 210 atoms): 177 to 422 s each on 16 vCPUs (AMD EPYC, Intel Xeon).", "r²SCAN single point with a search for lower states in our DFT code, 6 runs (207 to 208 atoms): 113 to 323 s each on 16 vCPUs (AMD EPYC).", "r²SCAN rough single points on the proposed forms in our DFT code, 5 runs (207 to 210 atoms): 33 to 120 s each on 16 vCPUs (AMD EPYC, AMD EPYC 9755).", "HSE06 relaxation in our DFT code (208 atoms): 292 s on 16 vCPUs (AMD EPYC).", "HSE06 single point with a search for lower states in our DFT code, 3 runs (207 to 208 atoms): 31 to 39 s each on one H200.", "HSE06 relaxation in our DFT code (207 atoms): 25 s on one H200.", "HSE06 relaxation in our DFT code, 3 runs (207 to 210 atoms): 15 to 22 s each on one H100.", "HSE06 single point with a search for lower states in our DFT code, 2 runs (207 to 210 atoms): 34 to 37 s each on one H100.", "HISS single point with a search for lower states in our DFT code, 4 runs (207 to 210 atoms): 48 to 64 s each on one H100.", "HISS single point with a search for lower states in our DFT code (207 atoms): 49 s on one H200.", "TASK single point with a search for lower states in our DFT code, 4 runs (207 to 208 atoms): 99 to 520 s each on 16 vCPUs (AMD EPYC).", "r²SCAN relaxation in our DFT code, 6 runs (210 atoms): 12 to 21 s each on one H100.", "relaxations with a learned potential, and not DFT, 2 runs (210 atoms): 6 to 9 s each on one shared H100.", "r²SCAN single point with a search for lower states in our DFT code (210 atoms): 13 s on one H100.", "r²SCAN displacements of hydrogen in our DFT code (210 atoms): 373 s on 16 vCPUs (Intel Xeon 6975P-C)."]}